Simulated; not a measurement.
{"formula": "La3FeInS7", "space_group": "P6_3", "property": "surface energy and band edges", "of": {"face": "(0 0 0 1)", "terminations": ["S (out of FeS), with 3 La at 1.23 Å beneath it as cut", "In, with Fe (out of FeS) at 0.74 Å and 3 S at 1.05 Å beneath it as cut"]}, "method": {"name": "r²SCAN on a slab", "program": "dft"}, "notes": ["Those differ slightly, which adds to the error of any difference between the runs, and can by itself fail a check.", "The cut isn't flat, but goes round some atoms.", "The slab's two sides differ, so its energy and stress are their means, and any pair of numbers is in the order of the terminations.", "The slab is bare and stoichiometric. A learned potential (PET-OMat) chose its cut.", "The remaining notes are on the crystal's structure and ground state.", "r²SCAN can choose the wrong magnetic order, or give one to a crystal that really has none."], "caution": "Some of these results are doubtful; see the notes after them.", "values": {"mean_surface_energy_J_per_m2": null, "ionisation_energy_eV": null, "electron_affinity_eV": null}, "structure": {"cell": {"a": 10.179, "c": 6.337}, "sites": [["La", "6c", 0.1497, 0.3737, 0], ["Fe", "2a", 0, 0, 0.3109], ["In", "2b", "1/3", "2/3", 0.4275], ["S", "2b", "1/3", "2/3", 0.8067], ["S", "6c", 0.0829, 0.5683, 0.2613], ["S", "6c", 0.0939, 0.2268, 0.5722]], "relaxed_in": "r²SCAN", "starting_structure": "a measured one from the Crystallography Open Database", "slab": {"atoms": 144, "thickness_A": 19.0, "surface_cell": {"a": 10.13, "b": 17.72, "gamma": 90.3}}}, "ground_state": {"method": "r²SCAN", "program": "dft", "energy_above_hull_meV_per_atom": 13, "magnetic_order": "antiferromagnetic", "kind_of_order_is_decided_in_this_method": false}, "notes_on_the_results": {"notes": ["As cut, the slab has an electric field inside, from a polar cut or from charge that passes between its sides, and it wasn't relaxed. Another termination of this face needn't have one. Such a field tilts a slab's levels, and makes its energy depend on its thickness. So its figures are unreliable, and none is given as a value.", "The cut breaks 6.7 La–S (3.01 to 3.12 Å), 3.3 Fe–S (2.60 to 2.61 Å) and 2.2 In–S (2.40 Å) bonds per nm², besides 2.2 La–S (3.84 to 3.85 Å) and 1.1 La–Fe (3.48 Å) contacts, for the two new faces together.", "The remaining notes are on the crystal's structure and ground state.", "The magnetic order is undecided, since the states that were compared may fill their orbitals differently.", "A distortion to a lower symmetry strains the crystal by up to 0.6% and shifts atoms by up to 0.04 Å, which is averaged out in the structure that is given.", "Without a U, the gap in r²SCAN of a compound with moments on an open d shell can be several times too narrow."], "on_the_method": {"known_error": "None applies, since it gives no value."}}, "run_times": {"this_property": ["The learned potential PET-OMat, first guess at the structure, which DFT may not use (48 atoms): 11 s on 4 vCPUs (Intel Xeon).", "The learned potential PET-OMat, screening and relaxations of candidate slabs, 7 runs: from 8 s (at most 96 atoms) to 9.5 min (at most 200 atoms, 7 faces) on 16 vCPUs, summing to 26 min.", "r²SCAN single point, 6 runs (spin-polarised, cell with vacuum): from 12 min (240 atoms, 4 k-points) to 69 min (192 atoms, 15 k-points) on 32 vCPUs, summing to 2.9 h.", "r²SCAN single point, 5 runs (48 atoms, spin-polarised): from 1.8 min (36 k-points) to 2.9 min (15 k-points, cell with vacuum) on 16 vCPUs (AMD EPYC), summing to 12 min.", "r²SCAN single point, out of memory, 2 runs (240 atoms, 16 k-points, spin-polarised, cell with vacuum): 24 to 25 s each on 16 vCPUs (AMD EPYC).", "r²SCAN relaxation in a fixed cell, 2 runs (48 atoms, 12 k-points, spin-polarised, cell with vacuum): 3.2 min (6 steps) and 3.9 min (5 steps) on 16 vCPUs (AMD EPYC).", "r²SCAN relaxation in a fixed cell (96 atoms, 12 k-points, spin-polarised, cell with vacuum, 6 steps): 4.1 h on 16 vCPUs (AMD EPYC).", "r²SCAN single point (96 atoms, 15 k-points, spin-polarised, cell with vacuum): 2.3 h on 16 vCPUs (AMD EPYC).", "r²SCAN single point (48 atoms, 195 k-points, spin-polarised): 54 min on 32 vCPUs (AMD EPYC).", "r²SCAN single point with band energies (96 atoms, 15 k-points, bands at 17 k-points, spin-polarised, cell with vacuum): 15 min on 16 vCPUs (AMD EPYC).", "r²SCAN single point with band energies (144 atoms, 24 k-points, bands at 14 k-points, spin-polarised, cell with vacuum): 29 min on 32 vCPUs (Intel Xeon).", "HSE06 single point with band energies (24 atoms, 12 k-points, bands at 1 k-point, spin-polarised): 80 s on 32 vCPUs (AMD EPYC).", "r²SCAN single point with band energies, 2 runs (24 atoms, bands at 1 k-point, spin-polarised): 35 s (12 k-points) and 71 s (45 k-points) on 16 vCPUs (AMD EPYC).", "r²SCAN single point, 6 runs (spin-polarised): from 62 s (48 atoms, 6 k-points, cell with vacuum) to 13 min (144 atoms, 6 k-points, cell with vacuum) on 16 vCPUs (AMD EPYC), summing to 33 min.", "r²SCAN single point, 4 runs (spin-polarised): from 7.9 min (48 atoms, 264 k-points) to 34 min (144 atoms, 24 k-points, cell with vacuum) on 32 vCPUs, summing to 86 min.", "HSE06 single point (48 atoms, 6 k-points, spin-polarised, cell with vacuum): 9.9 min on 16 vCPUs (AMD EPYC).", "HSE06 single point (96 atoms, 4 k-points, spin-polarised, cell with vacuum): 25 min on 32 vCPUs (Intel Xeon).", "r²SCAN relaxation in a fixed cell, with its SCF unconverged, 2 runs (96 atoms, 12 k-points, spin-polarised, cell with vacuum, 1 step): 6.6 to 12 h each on 16 vCPUs (AMD EPYC).", "r²SCAN relaxation in a fixed cell, out of memory (96 atoms, 12 k-points, spin-polarised, cell with vacuum): 10 s on 32 vCPUs (AMD EPYC).", "r²SCAN relaxation in a fixed cell (96 atoms, 6 k-points, spin-polarised, cell with vacuum, 7 steps): 9.6 min on 16 vCPUs (AMD EPYC).", "r²SCAN relaxation in a fixed cell, 2 runs (144 atoms, spin-polarised, cell with vacuum): 14 min (6 k-points, 8 steps) and 21 min (12 k-points, 5 steps) on 32 vCPUs.", "Together these used 649 vCPU-hours.", "These runs were for 8 cuts of its faces together."]}}